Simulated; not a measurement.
{"material": "amorphous SiO₂/largely crystalline HfO₂ with an oxide layer of Sm, at 10.9×10¹⁴ cations/cm²", "family": "thinner and thicker dipole layers between amorphous silica and largely crystalline hafnia", "design": {"dopant": "Sm", "codopant": null, "share": 50, "cations": 12}, "added_cations_1e14_per_cm2": {"Sm": 10.88}, "method": "Learned potentials made this structure. NEP89 quenched the two films, and PET-MAD relaxed them, and then, with every mass set to 25 u, melted the middle of the stack at 5000 K, held it at 3200 K for 4.5 ps, cooled it to 1400 K in 9 ps and then to 100 K, and relaxed it. r²SCAN in our DFT code at 500 eV (PAW, Γ point, dipole correction) then relaxed it for up to 12 steps, towards 0.12 eV/Å. Atoms tagged 0 stayed where the potentials put them, and those tagged 2 moved as one body. The undoped stacks' and crystalline oxides' values were calculated beforehand in our DFT code, with the same PAW files. A threshold shift is the vacuum step of a blank, which is the same stack with a layer of HfO₂, less this stack's. The learned potential is poor for open 4f shells, so it melted Y in place of Sm, and only the DFT relaxation tells the two apart. There Sm is trivalent, with its 4f electrons held in the core, so their levels are left out of the gap. The blank's layer has as many cations as this one. What HSE06 adds to the blank is taken from a blank with eight. No cell was tested for whether bonds still join the silica to the hafnia.", "check_against_measurements": "At this dose the method failed its check. With La, Al and Y, mean shifts from the blank were 0.37 V off, where predicting no shift gives 0.29, though the three came out in the measured order. From the stack with no layer, which wasn't the check's zero, they were 0.20 V off. The measured values were interpolated or scaled from other doses, and the other elements and quantities are unchecked at this one. No measured shift was compared for Sm.", "limits": "There is no silicon channel, gate metal or fixed charge, and the layer was put at the interface by hand. The potentials have no explicit long-range electrostatics. PET-MAD's energies favour large dipoles more than r²SCAN's do, so it probably exaggerates differences between layers. The slab's free faces can set its gap. The melt's height is fixed by an assumed volume for each oxide, which the added thickness mostly repeats.", "note": "This is one small glass. Its step scatters from glass to glass by 0.6 to 1.2 V, depending on the layer, so only the mean of many is a prediction. A state's shares are as our DFT code divides it among the atoms, and another division would give other shares.", "caution": "Some of these results are doubtful; see the notes after them.", "zero_of_the_shifts": "The blank only adds HfO₂ to HfO₂, which should shift nothing, yet its vacuum step lies 0.41 ± 0.05 V from that of the stack with no layer, for an unknown cause. So the zero of these shifts is unsure by about that much, and those from the blank were mostly more negative than the measured ones.", "threshold_shift_of_all_cells_V": {"mean": -0.687, "standard_error": 0.083, "cells": 125, "mean_from_the_stack_with_no_layer": -0.275}, "r2SCAN": {"vacuum_step_hafnia_less_silica_eV": -1.69, "slab_gap_eV": 4.326, "highest_filled_state_shares": {"Si": 0.01, "O": 0.95, "Hf": 0.02, "Sm": 0.03}, "lowest_empty_state_shares": {"Si": 0.0, "O": 0.39, "Hf": 0.61, "Sm": 0.0}, "threshold_shift_V": -0.246, "largest_force_left_eV_per_angstrom": 0.176, "dopants": {"Sm": {"effective_coordination_number": 5.66, "oxygen_bond_angstrom": 2.339, "share_of_its_oxygens_on_Si": 0.51, "share_of_its_oxygens_on_Hf": 0.51}}, "Si_O_Si_bridges": 36, "oxygens_on_one_Si": 23, "O_O_bonds": 0}, "structure_from_the_learned_potentials": {"cell_angstrom": [10.5, 10.5, 31.0], "elements": "Si O Si Si Si O O Si O O Si O O O O O Si O Si O O O O Si O Si Si O O O O Si O O O Si Si Si O O O Si Si Si Si O Si O O O O O O Si O O Si O O O O O O O O O Si O O Si O O Hf Hf O O O O Hf O Hf O O O O O O O Hf O O O O Hf Hf O O O Hf Hf O O Hf Hf O O O Hf O O O O O O O Hf Hf O Hf O O O O O O O O Hf O Hf O Hf Hf O O Hf O Hf O Hf O Hf Hf O Sm Sm O O O Sm Sm O O O O O Sm O O O O Sm O Sm Sm Sm O O Sm Sm O O Sm O", "tags": "000101000001100001110101011000110100001110110110101011000011010011101011212221211122111211212222122122212211221122212211112211121211211221221111111111111111111111111111111111", "positions_angstrom": [[4.517, 4.554, 6.303], [3.075, 4.313, 6.997], [4.161, 9.939, 6.321], [7.885, 7.774, 12.516], [8.043, 7.101, 6.386], [4.17, 0.738, 10.42], [4.951, 3.144, 5.647], [3.866, 0.668, 8.801], [1.1, 3.578, 8.663], [8.564, 9.489, 8.752], [5.426, 1.963, 6.664], [9.42, 0.49, 10.759], [1.458, 3.763, 12.142], [9.339, 2.092, 8.392], [1.422, 2.11, 6.556], [8.844, 5.83, 5.79], [1.598, 0.598, 7.137], [6.002, 9.034, 16.082], [0.709, 0.715, 14.643], [7.853, 8.937, 11.336], [9.036, 8.365, 6.448], [5.432, 4.387, 11.742], [6.899, 2.22, 7.229], [0.139, 3.805, 16.916], [2.257, 0.732, 8.615], [5.579, 5.934, 11.356], [9.019, 9.462, 10.318], [7.51, 6.721, 7.884], [4.508, 1.939, 8.018], [8.569, 0.456, 6.495], [8.021, 2.05, 12.485], [0.168, 7.306, 11.556], [5.689, 4.797, 7.41], [2.788, 6.051, 13.865], [2.621, 10.382, 6.101], [6.006, 6.187, 8.182], [9.541, 4.578, 6.505], [8.461, 1.982, 7.01], [4.273, 6.826, 11.775], [5.741, 6.08, 9.743], [10.29, 8.443, 10.442], [9.264, 9.726, 7.285], [4.964, 2.218, 14.906], [3.083, 7.213, 12.836], [1.624, 3.633, 7.11], [0.418, 2.326, 14.674], [8.54, 1.831, 10.986], [5.227, 0.574, 5.849], [6.948, 6.555, 12.011], [0.638, 4.596, 6.246], [0.08, 5.761, 11.008], [5.017, 7.252, 7.462], [7.233, 2.001, 10.108], [7.139, 7.982, 15.557], [9.304, 4.631, 8.139], [4.519, 5.859, 5.312], [5.155, 7.275, 5.835], [0.322, 10.137, 7.329], [9.485, 7.425, 12.683], [1.284, 0.367, 13.17], [6.736, 7.377, 5.451], [2.01, 7.59, 19.77], [4.384, 8.617, 5.414], [4.37, 9.854, 7.96], [1.697, 7.644, 12.007], [9.693, 3.253, 10.644], [0.022, 4.356, 11.864], [8.979, 3.137, 5.988], [3.55, 8.647, 13.529], [10.008, 3.449, 9.024], [4.461, 1.523, 13.427], [9.529, 4.398, 13.091], [3.69, 2.879, 24.167], [1.938, 6.516, 21.527], [8.933, 1.468, 23.682], [3.692, 1.506, 25.642], [1.943, 3.997, 23.865], [3.8, 0.17, 21.74], [0.191, 2.882, 24.163], [7.249, 2.625, 21.929], [5.451, 1.337, 21.513], [0.264, 2.259, 17.417], [5.439, 1.468, 23.681], [3.688, 6.766, 25.613], [1.821, 4.983, 20.159], [0.276, 7.885, 21.817], [7.155, 0.102, 21.779], [1.945, 9.253, 23.853], [5.456, 6.66, 21.574], [5.358, 2.862, 20.094], [7.191, 4.327, 25.686], [0.026, 5.309, 21.813], [3.687, 4.324, 25.688], [0.194, 8.137, 24.134], [5.439, 5.475, 25.251], [8.939, 3.994, 23.871], [9.072, 2.49, 19.966], [3.696, 9.563, 25.672], [8.944, 0.212, 25.259], [0.177, 8.716, 19.815], [5.438, 3.994, 23.876], [0.193, 4.327, 25.68], [7.193, 8.133, 24.138], [3.559, 3.849, 20.074], [0.19, 6.766, 25.605], [5.436, 6.722, 23.659], [3.631, 2.67, 22.012], [8.722, 6.37, 21.502], [5.448, 9.251, 23.856], [1.943, 6.726, 23.655], [9.316, 10.306, 20.395], [3.672, 4.473, 18.231], [7.188, 1.509, 25.643], [0.195, 9.564, 25.672], [0.193, 1.508, 25.633], [8.813, 1.322, 21.651], [3.695, 8.134, 24.135], [7.188, 6.767, 25.614], [7.208, 3.616, 19.641], [3.608, 7.832, 22.018], [7.189, 2.104, 18.219], [4.482, 1.303, 16.169], [8.935, 6.723, 23.656], [7.197, 9.564, 25.677], [6.757, 4.954, 18.281], [3.913, 5.411, 21.32], [1.596, 10.189, 20.418], [1.942, 5.475, 25.244], [6.919, 5.334, 21.336], [7.188, 2.88, 24.169], [0.231, 2.383, 21.936], [7.236, 9.204, 20.261], [8.94, 5.474, 25.246], [2.138, 2.332, 19.788], [7.232, 7.858, 22.066], [5.446, 0.212, 25.26], [1.946, 1.47, 23.68], [0.082, 3.982, 20.301], [8.943, 9.252, 23.854], [1.946, 0.212, 25.258], [6.805, 6.441, 15.981], [2.102, 1.256, 21.558], [0.004, 8.879, 16.453], [5.614, 7.914, 20.019], [3.699, 9.169, 20.104], [3.612, 8.732, 15.9], [3.637, 9.892, 17.944], [10.455, 7.484, 18.097], [4.199, 3.664, 15.071], [5.829, 0.3, 17.633], [8.596, 6.088, 17.653], [9.183, 4.206, 16.29], [7.32, 8.252, 13.945], [0.355, 10.056, 18.077], [0.157, 4.689, 18.297], [3.903, 6.836, 16.868], [2.192, 4.031, 14.18], [8.739, 7.713, 19.988], [9.869, 10.435, 15.187], [8.652, 8.032, 16.243], [6.553, 2.507, 14.855], [8.695, 2.956, 14.42], [8.864, 5.004, 19.913], [9.08, 0.99, 18.332], [2.161, 0.998, 17.709], [5.147, 5.119, 16.692], [1.581, 7.838, 16.063], [1.394, 4.51, 16.165], [1.975, 6.208, 17.727], [5.769, 2.341, 11.647], [1.831, 0.124, 15.736], [7.666, 9.804, 18.378], [3.154, 0.005, 12.404], [5.558, 0.072, 19.853]]}, "structure_after_r2SCAN": {"cell_angstrom": [10.5, 10.5, 31.0], "elements": "Si O Si Si Si O O Si O O Si O O O O O Si O Si O O O O Si O Si Si O O O O Si O O O Si Si Si O O O Si Si Si Si O Si O O O O O O Si O O Si O O O O O O O O O Si O O Si O O Hf Hf O O O O Hf O Hf O O O O O O O Hf O O O O Hf Hf O O O Hf Hf O O Hf Hf O O O Hf O O O O O O O Hf Hf O Hf O O O O O O O O Hf O Hf O Hf Hf O O Hf O Hf O Hf O Hf Hf O Sm Sm O O O Sm Sm O O O O O Sm O O O O Sm O Sm Sm Sm O O Sm Sm O O Sm O", "tags": "000101000001100001110101011000110100001110110110101011000011010011101011212221211122111211212222122122212211221122212211112211121211211221221111111111111111111111111111111111", "positions_angstrom": [[4.517, 4.554, 6.303], [3.075, 4.313, 6.997], [4.161, 9.939, 6.321], [7.9, 7.784, 12.458], [8.043, 7.101, 6.386], [4.151, 0.724, 10.401], [4.951, 3.144, 5.647], [3.866, 0.668, 8.801], [1.1, 3.578, 8.663], [8.564, 9.489, 8.752], [5.426, 1.963, 6.664], [9.534, 0.471, 10.666], [1.41, 3.782, 11.97], [9.339, 2.092, 8.392], [1.422, 2.11, 6.556], [8.844, 5.83, 5.79], [1.598, 0.598, 7.137], [5.969, 9.1, 15.932], [0.512, 0.692, 14.605], [7.893, 8.961, 11.304], [9.036, 8.365, 6.448], [5.484, 4.374, 11.776], [6.899, 2.22, 7.229], [0.003, 3.89, 16.837], [2.257, 0.732, 8.615], [5.612, 5.909, 11.343], [9.066, 9.451, 10.287], [7.51, 6.721, 7.884], [4.508, 1.939, 8.018], [8.569, 0.456, 6.495], [8.139, 1.902, 12.434], [0.139, 7.251, 11.5], [5.689, 4.797, 7.41], [2.916, 6.189, 13.924], [2.621, 10.382, 6.101], [6.006, 6.187, 8.182], [9.541, 4.578, 6.505], [8.461, 1.982, 7.01], [4.301, 6.804, 11.732], [5.751, 6.051, 9.736], [10.319, 8.411, 10.396], [9.264, 9.726, 7.285], [4.69, 2.183, 14.713], [3.11, 7.239, 12.753], [1.624, 3.633, 7.11], [0.516, 2.308, 14.559], [8.574, 1.754, 10.91], [5.227, 0.574, 5.849], [6.986, 6.553, 11.959], [0.638, 4.596, 6.246], [-0.067, 5.725, 10.944], [5.017, 7.252, 7.462], [7.228, 1.904, 10.105], [7.132, 8.062, 15.457], [9.304, 4.631, 8.139], [4.519, 5.859, 5.312], [5.155, 7.275, 5.835], [0.322, 10.137, 7.329], [9.493, 7.422, 12.654], [0.797, 0.111, 13.132], [6.736, 7.377, 5.451], [1.871, 7.554, 19.738], [4.384, 8.617, 5.414], [4.37, 9.854, 7.96], [1.686, 7.501, 11.924], [9.65, 3.227, 10.618], [-0.063, 4.323, 11.804], [8.979, 3.137, 5.988], [3.472, 8.747, 13.324], [10.008, 3.449, 9.024], [3.905, 1.636, 13.336], [9.528, 4.318, 13.093], [3.603, 2.829, 24.086], [1.855, 6.457, 21.452], [8.846, 1.418, 23.601], [3.605, 1.456, 25.561], [1.856, 3.946, 23.784], [3.721, 0.166, 21.649], [0.104, 2.832, 24.082], [7.172, 2.593, 21.841], [5.376, 1.301, 21.436], [0.209, 2.35, 17.292], [5.352, 1.418, 23.6], [3.601, 6.716, 25.532], [1.739, 4.935, 20.048], [0.127, 7.808, 21.76], [7.068, 0.074, 21.722], [1.858, 9.203, 23.772], [5.38, 6.623, 21.491], [5.282, 2.81, 20.001], [7.104, 4.277, 25.605], [-0.019, 5.251, 21.748], [3.6, 4.274, 25.607], [0.107, 8.086, 24.053], [5.352, 5.424, 25.17], [8.852, 3.944, 23.79], [8.981, 2.431, 19.87], [3.609, 9.512, 25.591], [8.856, 0.162, 25.178], [0.075, 8.726, 19.789], [5.351, 3.944, 23.794], [0.106, 4.277, 25.599], [7.106, 8.083, 24.057], [3.466, 3.772, 19.99], [0.103, 6.716, 25.524], [5.349, 6.671, 23.578], [3.545, 2.661, 21.932], [8.658, 6.335, 21.444], [5.361, 9.201, 23.775], [1.856, 6.676, 23.574], [9.186, 10.24, 20.325], [3.536, 4.212, 18.083], [7.101, 1.458, 25.562], [0.108, 9.514, 25.591], [0.105, 1.458, 25.552], [8.723, 1.281, 21.565], [3.608, 8.084, 24.054], [7.101, 6.717, 25.533], [7.131, 3.589, 19.585], [3.524, 7.77, 21.951], [7.107, 2.168, 18.032], [4.253, 1.303, 16.007], [8.848, 6.673, 23.575], [7.11, 9.513, 25.596], [6.636, 4.98, 18.305], [3.842, 5.392, 21.146], [1.416, 10.102, 20.571], [1.855, 5.424, 25.163], [6.83, 5.3, 21.287], [7.101, 2.83, 24.088], [0.132, 2.36, 21.866], [7.156, 9.172, 20.188], [8.853, 5.424, 25.165], [2.02, 2.272, 19.728], [7.161, 7.831, 21.982], [5.358, 0.162, 25.179], [1.859, 1.42, 23.599], [-0.0, 3.931, 20.239], [8.856, 9.201, 23.773], [1.859, 0.162, 25.176], [6.775, 6.541, 15.923], [2.002, 1.224, 21.505], [0.009, 8.928, 16.437], [5.556, 7.865, 19.93], [3.595, 9.143, 19.982], [3.535, 8.711, 15.746], [3.546, 9.962, 17.817], [10.386, 7.577, 18.018], [4.159, 3.69, 15.014], [5.764, 0.318, 17.515], [8.487, 6.212, 17.664], [9.045, 4.216, 16.203], [7.292, 8.304, 13.846], [0.414, 10.072, 18.074], [-0.009, 4.736, 18.234], [3.876, 6.894, 16.977], [2.137, 4.082, 14.057], [8.638, 7.626, 19.875], [9.62, 10.758, 15.398], [8.644, 8.154, 16.109], [6.263, 2.24, 14.32], [8.641, 2.77, 14.428], [8.777, 4.932, 19.916], [9.053, 0.967, 18.132], [2.249, 1.262, 17.437], [5.093, 5.132, 16.636], [1.485, 7.782, 15.98], [1.249, 4.577, 16.067], [1.875, 6.199, 17.714], [5.791, 2.242, 11.795], [1.621, -0.025, 15.62], [7.594, 9.722, 18.286], [2.75, 0.043, 12.198], [5.52, 0.047, 19.78]]}, "notes_on_the_results": {"known_limit": "Where our DFT code holds a lanthanide's 4f shell in the core, it uses pslibrary's PAW files with an added f projector. That projector was set by agreement with VASP, so a repeat in VASP isn't wholly independent. "}, "run_times": ["melt and quench of 2 cells with the learned potential PET-MAD, 64 runs (174 atoms): 2,109 to 6,602 s each on 4 vCPUs (AMD EPYC, Intel Xeon).", "r²SCAN relaxation in our DFT code, 126 runs (174 atoms): 210 to 1,578 s each on 16 vCPUs (AMD EPYC, Intel Xeon).", "HSE06 single point in our DFT code, 4 runs (174 atoms): 785 to 1,140 s each on 16 vCPUs (AMD EPYC, Intel Xeon)."]}